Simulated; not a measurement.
{"material": "Ta₃B₄ on CdZnTe₂(001)", "family": "metallic compounds on III–V and II–VI semiconductors", "design": {"semiconductor": "CdZnTe2", "face": "(001)", "contact": "Ta3B4"}, "name": "Ta₃B₄ on CdZnTe₂(001)", "semiconductor": "CdZnTe2", "semiconductor_face": "(001)", "contact": "Ta3B4", "contact_structure": "relaxed from COD 1511517", "contact_space_group": "Immm", "spin": "none, so any magnetic order is left out", "terminating_element": null, "segregated_element": null, "method": "Periodic cells of alternating semiconductor and contact, each with two interfaces and its own orientation of the contact, which takes the strain. The learned potential PET-MAD chose each cell's endings and arrangement. Our DFT code then relaxed all but the semiconductor's middle in r²SCAN (PAW, 480 eV). A barrier joins r²SCAN's Fermi level to the bulk's HSE06 band edges through the electrostatic potential in that middle, with spin–orbit coupling in the valence edge. It and the interface energy are means of the cell's two interfaces. The interface energy is against the bulk semiconductor and the strained contact, whose strain energy is the learned potential's, at the chemical potentials given, which are in the middle of any range that is left free, and against the pure element for any added atoms. That with no reservoir has each cell at the potentials that favour it least, of those that the two crystals allow with the difference between the two mixed elements held as given. A relaxation has settled once its forces are under 0.12 eV/Å and the next step promises under 0.03 eV, or once they are under 0.35 eV/Å and two steps have gained under 0.03 eV.", "check_against_measurements": {"summary": "This method failed its comparison with measurements on such contacts. Against 47 published barriers of cleanly laid contacts on III–V crystals, nearly all pure metals and two on an antimony-covered face, it was 0.30 eV off (root mean square), and 0.19 eV too low on average. The difference between two contacts on one crystal was 0.22 eV off, which is worse than the 0.17 eV of predicting none, though the difference between two semiconductors under one metal did beat that. These compounds, the ordered alloys and interface energies are unchecked. So these values are this method's, and aren't known to be a real contact's.", "properties": {}}, "notes": ["with one cell, the barrier is that of the arrangement found, and another search could give a different one", "every interface is clean and at 0 K; the search lets the outer 3 to 4 Å of each crystal mix, which for a reactive metal can take up most or all of the contact, as that may be only 11 Å thick", "the search is short and can miss the lowest arrangement, and the barriers have no image lowering or band bending", "the k-mesh is shifted to leave out the zone's centre, so states at a band's very edge aren't sampled; a negative barrier means that the Fermi level lies in the band, and its size is rough", "VASP supplied the band edges' small steps from the k-mesh to the true extrema, and the spin–orbit shift", "the two mixed elements' chemical potentials differ as the energies of formation of CdTe and ZnTe do, or as nearly as the contact allows", "CdZnTe₂ is an ordered crystal, which stands for the alloy with equal parts", "a parent compound's calculated gap is 0.2 to 0.4 eV too narrow, so this crystal's is probably narrower than the real alloy's", "the comparison with measurements above has no II–VI crystal; in a separate one, electron barriers on ZnS, ZnTe and CdTe were nearly 0.4 eV too low"], "caution": "Some of these results are doubtful; see the notes after them.", "electron_barrier_eV": 0.93, "hole_barrier_eV": 0.55, "hse06_band_gap_eV": 1.48, "interface_energy_J_per_m2": 1.49, "interface_energy_with_no_reservoir_J_per_m2": 2.21, "values_are": "means over the cells", "cells_without_a_result": 0, "barrier_standard_error_eV": 0.75, "barrier_standard_error_is": "from the difference between a cell's two interfaces", "chemical_potentials_against_the_elements_eV": {"Cd": -0.56, "Zn": -0.56, "Te": -0.56, "Ta": -0.96, "B": -0.72}, "cells": [{"contact_face": "(001)", "contact_strains_percent": [0.8, -3.9], "area_angstrom2": 39.9, "formula": "B40Cd7Ta32Te18Zn8", "electron_barrier_eV": 0.93, "hole_barrier_eV": 0.55, "interface_energy_J_per_m2": 1.49, "rough_electron_barriers_at_the_semiconductors_upper_and_lower_faces_from_the_field_in_its_middle_eV": [0.17, 1.68], "k_mesh": [4, 4, 1], "largest_force_eV_per_angstrom": 0.091, "relaxation_settled": true, "thickest_mixed_layer_angstrom": 0.0, "contact_atoms": 72, "contact_atoms_over_3.6_angstrom_from_the_semiconductors": 59, "structure_from_the_learned_potential": {"lattice_angstrom": [[4.468, 4.468, 0.0], [-4.468, 4.468, 0.0], [-1.136, -1.027, 45.679]], "species": ["Ta", "Ta", "Ta", "Ta", "B", "B", "B", "B", "B", "B", "B", "B", "Ta", "Ta", "Ta", "Ta", "Te", "Te", "Cd", "Te", "Te", "Zn", "Zn", "Te", "Te", "Cd", "Cd", "Te", "Te", "Zn", "Zn", "Te", "Te", "Cd", "Cd", "Te", "Te", "Zn", "Zn", "Te", "Te", "Cd", "Cd", "Te", "Te", "Zn", "Te", "Te", "Zn", "Ta", "Ta", "Ta", "Ta", "B", "B", "B", "B", "B", "B", "B", "B", "Ta", "Ta", "Ta", "Ta", "Ta", "Ta", "Ta", "Ta", "B", "B", "B", "B", "B", "B", "B", "B", "Ta", "Ta", "Ta", "Ta", "B", "B", "B", "B", "B", "B", "B", "B", "Ta", "Ta", "Ta", "Ta", "Ta", "Ta", "Ta", "Ta", "B", "B", "B", "B", "B", "B", "B", "B"], "cartesian_positions_angstrom": [[1.135, 5.598, -17.121], [-1.091, 7.826, -17.12], [-3.332, 5.598, -17.12], [-1.09, 3.358, -17.121], [1.139, 3.363, -16.21], [-1.095, 1.128, -16.208], [-1.095, 5.594, -16.21], [-3.329, 3.361, -16.208], [2.256, 4.482, -15.381], [-2.212, 4.477, -15.38], [0.021, 2.245, -15.239], [0.023, 6.713, -15.24], [-2.212, 6.712, -14.498], [-2.212, 2.244, -14.496], [0.023, 4.479, -14.492], [-4.446, 4.478, -14.491], [-2.213, 4.507, -12.524], [2.248, 4.448, -12.522], [-2.235, 6.679, -9.969], [-0.345, 2.232, -9.352], [0.343, 6.698, -9.353], [-0.0, -0.005, -7.871], [0.002, 4.463, -7.87], [2.234, 4.468, -6.376], [-2.234, 4.468, -6.376], [2.234, 2.234, -4.653], [2.234, 6.702, -4.653], [0.0, 6.702, -2.929], [0.0, 2.234, -2.929], [0.0, 0.0, -1.464], [0.0, 4.468, -1.464], [2.234, 4.468, 0.0], [-2.234, 4.468, 0.0], [2.234, 2.234, 1.724], [2.234, 6.702, 1.724], [0.0, 6.702, 3.447], [0.0, 2.234, 3.447], [0.0, 0.0, 4.912], [0.0, 4.468, 4.912], [2.234, 4.468, 6.376], [-2.234, 4.468, 6.376], [2.157, 2.242, 8.084], [2.322, 6.709, 8.085], [0.005, 1.96, 9.859], [0.003, 6.846, 9.845], [0.006, 4.39, 10.44], [-2.189, 4.544, 12.492], [2.199, 4.543, 12.492], [0.01, 6.838, 12.612], [2.252, 2.324, 14.48], [-2.242, 2.331, 14.482], [0.003, 4.582, 14.485], [0.01, 0.092, 14.5], [0.005, 2.334, 15.268], [0.006, 6.8, 15.331], [-2.231, 4.565, 15.384], [2.242, 4.567, 15.383], [1.122, 3.449, 16.283], [-1.112, 5.684, 16.294], [-3.346, 3.447, 16.295], [-1.112, 1.218, 16.291], [3.357, 3.446, 17.064], [1.118, 1.22, 17.064], [-1.11, 3.448, 17.064], [1.118, 5.686, 17.066], [-1.113, 1.217, 18.903], [-3.346, 3.452, 18.907], [1.121, 3.451, 18.904], [-1.114, 5.684, 18.907], [1.121, 1.217, 19.642], [-1.113, 3.451, 19.642], [3.355, 3.451, 19.644], [1.121, 5.685, 19.644], [0.003, 0.099, 20.616], [-2.23, 2.332, 20.616], [2.236, 2.333, 20.616], [0.003, 4.566, 20.616], [0.004, 6.801, 21.512], [2.237, 4.567, 21.511], [-2.23, 4.567, 21.511], [0.003, 2.333, 21.511], [0.003, 0.1, 22.408], [-2.231, 2.334, 22.408], [2.236, 2.334, 22.408], [0.003, 4.568, 22.408], [3.354, 3.452, 23.384], [1.12, 5.686, 23.384], [1.12, 1.218, 23.383], [-1.114, 3.452, 23.383], [-3.348, 3.452, 24.12], [-1.114, 1.218, 24.12], [-1.114, 5.685, 24.12], [1.12, 3.452, 24.12], [3.354, 3.452, 25.939], [1.12, 5.686, 25.939], [1.12, 1.218, 25.939], [-1.113, 3.452, 25.939], [-3.347, 3.452, 26.682], [-1.113, 1.219, 26.67], [-1.113, 5.686, 26.67], [1.12, 3.453, 26.682], [-0.001, 6.798, 27.654], [2.239, 4.572, 27.653], [-2.229, 4.571, 27.653], [-0.001, 2.331, 27.653]]}, "structure_relaxed_in_r2scan": {"lattice_angstrom": [[4.468, 4.468, 0.0], [-4.468, 4.468, 0.0], [-1.132, -1.025, 45.711]], "species": ["Ta", "Ta", "Ta", "Ta", "B", "B", "B", "B", "B", "B", "B", "B", "Ta", "Ta", "Ta", "Ta", "Te", "Te", "Cd", "Te", "Te", "Zn", "Zn", "Te", "Te", "Cd", "Cd", "Te", "Te", "Zn", "Zn", "Te", "Te", "Cd", "Cd", "Te", "Te", "Zn", "Zn", "Te", "Te", "Cd", "Cd", "Te", "Te", "Zn", "Te", "Te", "Zn", "Ta", "Ta", "Ta", "Ta", "B", "B", "B", "B", "B", "B", "B", "B", "Ta", "Ta", "Ta", "Ta", "Ta", "Ta", "Ta", "Ta", "B", "B", "B", "B", "B", "B", "B", "B", "Ta", "Ta", "Ta", "Ta", "B", "B", "B", "B", "B", "B", "B", "B", "Ta", "Ta", "Ta", "Ta", "Ta", "Ta", "Ta", "Ta", "B", "B", "B", "B", "B", "B", "B", "B"], "cartesian_positions_angstrom": [[1.123, 5.606, -17.129], [-1.086, 7.816, -17.129], [-3.344, 5.604, -17.13], [-1.087, 3.347, -17.13], [1.133, 3.359, -16.193], [-1.098, 1.128, -16.191], [-1.096, 5.593, -16.192], [-3.333, 3.357, -16.191], [2.25, 4.479, -15.364], [-2.215, 4.473, -15.364], [0.018, 2.241, -15.26], [0.019, 6.709, -15.26], [-2.215, 6.711, -14.457], [-2.214, 2.242, -14.454], [0.018, 4.474, -14.455], [-4.45, 4.474, -14.453], [-2.216, 4.498, -12.475], [2.248, 4.459, -12.474], [-2.232, 6.69, -10.033], [-0.329, 2.236, -9.356], [0.332, 6.703, -9.356], [-0.001, 0.0, -7.881], [0.001, 4.469, -7.88], [2.234, 4.468, -6.376], [-2.234, 4.468, -6.376], [2.234, 2.234, -4.653], [2.234, 6.702, -4.653], [0.0, 6.702, -2.929], [0.0, 2.234, -2.929], [0.0, 0.0, -1.464], [0.0, 4.468, -1.464], [2.234, 4.468, 0.0], [-2.234, 4.468, 0.0], [2.234, 2.234, 1.724], [2.234, 6.702, 1.724], [0.0, 6.702, 3.447], [0.0, 2.234, 3.447], [0.0, 0.0, 4.912], [0.0, 4.468, 4.912], [2.234, 4.468, 6.376], [-2.234, 4.468, 6.376], [2.15, 2.243, 8.08], [2.324, 6.71, 8.08], [0.004, 1.957, 9.855], [0.002, 6.848, 9.839], [0.008, 4.388, 10.376], [-2.174, 4.56, 12.469], [2.184, 4.553, 12.459], [0.002, 6.845, 12.609], [2.251, 2.331, 14.457], [-2.246, 2.33, 14.462], [0.006, 4.579, 14.468], [0.006, 0.091, 14.473], [0.004, 2.333, 15.273], [0.003, 6.8, 15.356], [-2.234, 4.568, 15.376], [2.242, 4.566, 15.382], [1.126, 3.451, 16.283], [-1.111, 5.688, 16.292], [-3.35, 3.447, 16.292], [-1.115, 1.213, 16.285], [3.361, 3.444, 17.067], [1.117, 1.221, 17.055], [-1.108, 3.447, 17.054], [1.116, 5.688, 17.066], [-1.112, 1.218, 18.897], [-3.346, 3.452, 18.904], [1.12, 3.45, 18.898], [-1.115, 5.683, 18.903], [1.119, 1.218, 19.626], [-1.112, 3.45, 19.627], [3.354, 3.452, 19.627], [1.121, 5.684, 19.627], [0.003, 0.101, 20.611], [-2.229, 2.333, 20.611], [2.237, 2.334, 20.611], [0.004, 4.567, 20.612], [0.004, 6.802, 21.499], [2.237, 4.567, 21.499], [-2.231, 4.567, 21.5], [0.004, 2.335, 21.5], [0.003, 0.101, 22.417], [-2.23, 2.333, 22.416], [2.238, 2.334, 22.416], [0.004, 4.568, 22.416], [3.355, 3.45, 23.394], [1.12, 5.686, 23.394], [1.121, 1.217, 23.395], [-1.114, 3.452, 23.395], [-3.348, 3.451, 24.142], [-1.114, 1.217, 24.139], [-1.113, 5.685, 24.141], [1.121, 3.451, 24.139], [3.354, 3.451, 25.952], [1.12, 5.685, 25.952], [1.12, 1.217, 25.951], [-1.114, 3.451, 25.952], [-3.348, 3.451, 26.7], [-1.114, 1.217, 26.688], [-1.114, 5.685, 26.688], [1.12, 3.451, 26.7], [0.004, 6.802, 27.681], [2.236, 4.567, 27.681], [-2.231, 4.567, 27.681], [0.004, 2.334, 27.681]]}}], "notes_on_the_results": {"notes": ["in cell 1 the two interfaces together are rich in the semiconductor's anions, as the search could choose among a face's endings and add atoms; a real contact with fewer to draw on could have another barrier", "at hole barriers under −0.02 eV the Fermi level is inside r²SCAN's own valence band, whose holes may hold the barrier up", "the search could add or remove atoms at the chemical potentials given, as if from a reservoir, and the interface energy includes what that gained; had the two crystals been their only source, with pure elements left over or the alloy's proportions shifted, the same cells would give 2.21 J/m², or less if those elements reacted in turn", "along (001) this ordered alloy is a stack of pure planes, and the search tried only three of each face's four endings, so which parent compound's layer meets the contact, and a surplus of up to a plane, may come from that limit or from only a slight preference"]}, "run_times": ["structure search with the learned potential PET-MAD (105 atoms): 752 s on 16 vCPUs (AMD EPYC).", "r²SCAN relaxation in our DFT code (105 atoms): 104 s on 16 vCPUs (Intel Xeon).", "r²SCAN single point in our DFT code (105 atoms): 258 s on 16 vCPUs (AMD EPYC)."]}